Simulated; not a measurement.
{"formula": "DyRhSn", "space_group": "P-62m", "property": "orbital make-up of the electronic states", "method": {"name": "r²SCAN, with Löwdin's projections of the states", "program": "our DFT code", "known_error": "In our tests on 61 crystals, our DFT code and VASP agreed within 0.05 eV on a centre and 1 point on a share nine times in ten, but another choice of orbitals often changes a share by 10 to 60% of itself, and typically moves a centre by 0.1 eV, or by 0.3 for an early metal's d and 0.7 for a metal's p."}, "notes": ["Our DFT code projects the states on free atoms' orbitals, made orthogonal by Löwdin's method, and our own script averages over energy, so counts and shares are approximate.", "A shell's centre is the mean energy of the middle 80% of its filled states, over all its element's atoms, and its marks are the means around their 10% and 90% points. Its count includes its share of the bonds, so a formally empty shell has one too.", "Energies are from the Fermi level, and states are counted down to −12 eV, or −17 for Dy 5d, Sn 5s and Sn 5p. A shell may have gaps between its marks, so its centre is a mean and needn't be a level. Weight in a distant band can pull a mark far out, and the centre too.", "Densities of states are of both spins, and are converged to about 5%, except beside narrow peaks and in dips. Those at the Fermi level are averaged over about 0.1 eV, so beside a steep edge they take in its tail.", "The rest of the states lies in shells that aren't named, such as most elements' outer s, or in no orbital, as between the atoms. Most metals' empty p shells aren't projected on, so their neighbours' counts and shares take in part of that weight.", "The d shell of Dy is wide enough to take in part of the neighbours' states, so its weight in the filled states and at the Fermi level can be too high.", "These states are calculated without spin–orbit coupling, which would split Sn 5p.", "The remaining notes are on the crystal's structure and ground state.", "Dy is calculated as trivalent, with its 4f electrons held in the core, so their moment and levels are left out. Its PAW file is pslibrary's, regenerated with an added f projector that was set by agreement with VASP.", "The ground state's values with spin–orbit coupling are our DFT code's without it, plus the changes that VASP finds in r²SCAN, since our DFT code can't add it with our PAW files that hold 4f electrons in the core."], "caution": "The crystal's structure or ground state is in some doubt; see the notes after the results.", "structure": {"cell": {"a": 7.538, "c": 3.799}, "sites": [["Dy", "3f", 0.4059, 0, 0], ["Rh", "1a", 0, 0, 0], ["Rh", "2d", "1/3", "2/3", 0.5], ["Sn", "3g", 0.7381, 0, 0.5]], "relaxed_in": "r²SCAN", "starting_structure": "a calculated one from the Materials Project"}, "values": {"filled_shells": {"Dy 5d": {"electrons_per_atom": 2.1, "centre_eV": -2.38, "lower_mark_eV": -6.1, "upper_mark_eV": -0.3}, "Rh 4d": {"electrons_per_atom": 8.4, "centre_eV": -2.29, "lower_mark_eV": -3.7, "upper_mark_eV": -1.1}, "Sn 5s": {"electrons_per_atom": 1.3, "centre_eV": -7.78, "lower_mark_eV": -9.2, "upper_mark_eV": -4.0}, "Sn 5p": {"electrons_per_atom": 2.7, "centre_eV": -2.8, "lower_mark_eV": -5.0, "upper_mark_eV": -0.4}}, "states_at_the_fermi_level_per_eV_per_atom": 0.58, "mean_states_per_eV_per_atom_in_ranges_from_the_fermi_level": {"−1.5 to 0 eV": 0.71, "−0.3 to 0 eV": 0.76, "0 to 0.3 eV": 0.44, "0 to 1.5 eV": 0.34}, "shares_at_the_fermi_level_percent": {"Sn 5p": 32, "Dy 5d": 32, "Rh 4d": 28, "Sn 5s": 1, "the rest": 7}, "states_at_the_fermi_level_per_eV_per_atom_of_its_element": {"Dy 5d": 0.56, "Rh 4d": 0.49, "Sn 5s": 0.014, "Sn 5p": 0.57}}, "ground_state": {"method": "r²SCAN", "program": "our DFT code", "energy_above_hull_meV_per_atom": 0, "magnetic_order_without_4f_moments": "none"}, "notes_on_the_results": {"notes": ["Within 1.5 eV of the Fermi level the density of states, per eV and atom and averaged over about 0.1 eV, is highest (0.90) at the lower end of that range. Within 1.5 eV of the Fermi level it is lowest (0.24) at +1.00 eV.", "The remaining notes are on the crystal's structure and ground state.", "Learned potentials relaxed some other structures of this formula and put them higher, and DFT didn't calculate them, so one may still be lower."]}, "run_times": {"this_property": ["Our DFT code, r²SCAN single point with density of states (9 atoms, 324 k-points, 1,700-point k-mesh for the density of states): 28 s on 16 vCPUs (AMD EPYC)."]}}